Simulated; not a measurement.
{"formula": "Ba2Au3Zn", "space_group": "Fmmm", "property": "Bader charges", "method": {"name": "r²SCAN, with Bader's analysis of the density", "program": "our DFT code", "known_error": "In our tests on over 100 crystals, our DFT code's and VASP's mean charges of an element differed by 0.01 e in the median, and by about 0.3 e at most, in perchlorates, where our DFT code's match a calculation with all the electrons."}, "notes": ["A Bader charge is not an oxidation state: in a salt it's usually smaller, and in an alloy it also counts how the atoms share the space.", "Our own script averages the atoms' charges, and gives any maximum of the density on a bond between two like atoms of a non-metal or metalloid to those atoms.", "Electrons between the atoms, as in an electride, count as an atom's unless the density has a maximum there.", "The values leave out spin–orbit coupling."], "values": {"mean_charges_e": {"Ba": 1.32, "Au": -0.89, "Zn": 0.03}, "mean_basin_volumes_Å3": {"Ba": 27.2, "Au": 31.3, "Zn": 20.9}}, "structure": {"cell": {"a": 8.735, "b": 9.467, "c": 16.367}, "sites": [["Ba", "8f", 0.25, 0.25, 0.25], ["Ba", "8g", 0.2431, 0, 0], ["Au", "8i", 0, 0, 0.1742], ["Au", "16m", 0, 0.2374, 0.413], ["Zn", "8i", 0, 0, 0.3337]], "relaxed_in": "r²SCAN", "starting_structure": "a calculated one from the Open Quantum Materials Database"}, "ground_state": {"method": "r²SCAN", "program": "our DFT code", "energy_above_hull_meV_per_atom": 0, "magnetic_order": "none"}, "run_times": {"this_property": ["Our DFT code, r²SCAN single point with Bader charges (12 atoms, 252 k-points): 16 s on 16 vCPUs (AMD EPYC)."]}}